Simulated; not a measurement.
{"formula": "SbSF", "space_group": "Pnma", "property": "effective masses", "method": {"name": "r²SCAN+rVV10 without spin–orbit coupling or phonons, as the bare bands' conductivity masses, averaged over each edge's carriers at 300 K", "program": "The DFT code and BoltzTraP2 26.3.1", "known_error": "In our tests against HSE06 with spin–orbit coupling, r²SCAN's mean masses were 8% off for the electrons of 12 semiconductors and 13% off for the holes of nine, which were mostly too light."}, "notes": ["A carrier's mass is the harmonic mean over directions.", "The distance to the next band is the least at one k-point, among the states within 0.1 eV of the edge.", "Spin–orbit coupling on its heavy atoms can change the masses markedly.", "Coordinates of k are in the reciprocal axes of the conventional cell.", "The remaining notes are on the crystal's structure and ground state.", "The gap in r²SCAN+rVV10 is typically 20 to 30% too narrow, by our tests."], "caution": "Some of these results are doubtful; see the notes after them.", "structure": {"cell": {"a": 5.779, "b": 3.716, "c": 10.72}, "sites": [["Sb", "4c", 0.148, 0.25, 0.132], ["S", "4c", 0.2527, 0.25, 0.4627], ["F", "4c", 0.008, 0.25, 0.7752]], "relaxed_in": "r²SCAN+rVV10", "starting_structure": "a calculated one from the Open Quantum Materials Database"}, "values": {"electron_mass_mₑ": 0.35, "electron_masses_by_direction_mₑ": {"along b": 0.26, "along c": 0.42, "along a": 0.44}, "electron_density_of_states_mass_mₑ": 0.7, "effective_density_of_conduction_states_at_300_K_per_cm3": 1.5e+19, "conduction_bottom_at": "Γ", "distance_to_the_next_conduction_band_eV": 0.02, "hole_mass_mₑ": 1.4, "hole_masses_by_direction_mₑ": {"along c": 0.8, "along b": 2.4, "along a": 2.4}, "hole_density_of_states_mass_mₑ": 2.5, "effective_density_of_valence_states_at_300_K_per_cm3": 9.7e+19, "valence_top_at": "near k = (0, 0.21, 0)", "distance_to_the_next_valence_band_eV": 0.14}, "ground_state": {"method": "r²SCAN+rVV10", "program": "dft", "energy_above_hull_meV_per_atom": 78, "magnetic_order": "none"}, "notes_on_the_results": {"notes": ["With spin–orbit coupling the conduction bottom is at a point near k = (0.26, 0, 0), so the electrons' masses may differ from these."]}, "run_times": {"this_property": ["r²SCAN+rVV10 single point with band energies, 6 runs (12 atoms, 48 k-points): from 5 s (bands at 54 k-points) to 11 s (bands at 320 k-points) on 16 vCPUs (AMD EPYC), summing to 54 s.", "r²SCAN+rVV10 single point with band energies (12 atoms, 48 k-points, bands at 1 k-point): 6 s on 4 vCPUs (AMD EPYC).", "BoltzTraP2, band interpolation and Boltzmann transport (12 atoms, 4 bands, 763 irreducible k-points): 31 s on 4 vCPUs (AMD EPYC).", "Together these used 17 vCPU-minutes."]}}